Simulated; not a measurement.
{"formula": "Pb2CrO4(TeO3)", "space_group": "P2_1/c", "property": "Bader charges", "method": {"name": "r²SCAN, with Bader's analysis of the density", "program": "our DFT code", "known_error": "In our tests on over 100 crystals, our DFT code's and VASP's mean charges of an element differed by 0.01 e in the median, and by about 0.3 e at most, in perchlorates, where our DFT code's match a calculation with all the electrons."}, "notes": ["Sites are numbered by element in the order of the structure's list, and are given only where an element's atoms differ by 0.05 e or more.", "A Bader charge is not an oxidation state: in a salt it's usually smaller, and in an alloy it also counts how the atoms share the space.", "Our own script averages the atoms' charges, and gives any maximum of the density on a bond between two like atoms of a non-metal or metalloid to those atoms.", "The values leave out spin–orbit coupling.", "The remaining notes are on the crystal's structure and ground state.", "The gap in r²SCAN is typically 20 to 30% too narrow, by our tests."], "caution": "The crystal's structure or ground state is in some doubt; see the notes after the results.", "structure": {"cell": {"a": 7.621, "b": 10.645, "c": 9.62, "beta": 112.6}, "sites": [["Pb", "4e", 0.1421, 0.1548, 0.4949], ["Pb", "4e", 0.2101, 0.5419, 0.4346], ["Cr", "4e", 0.4774, 0.6216, 0.2024], ["Te", "4e", 0.2025, 0.638, 0.8077], ["O", "4e", 0.0426, 0.5426, 0.8761], ["O", "4e", 0.0619, 0.7113, 0.2848], ["O", "4e", 0.0619, 0.5858, 0.6059], ["O", "4e", 0.3221, 0.7215, 0.0886], ["O", "4e", 0.3419, 0.1016, 0.3491], ["O", "4e", 0.4505, 0.1735, 0.1247], ["O", "4e", 0.3768, 0.016, 0.6964]], "relaxed_in": "r²SCAN", "starting_structure": "a calculated one from the Materials Cloud three-dimensional crystals database, as copied in the data set Massive Atomic Diversity"}, "values": {"mean_charges_e": {"Pb": 1.49, "Cr": 2.16, "Te": 2.39, "O": -1.08}, "charges_of_unlike_sites_e": {"Pb1": 1.52, "Pb2": 1.45, "O1": -1.23, "O2": -1.23, "O3": -1.24, "O4": -0.98, "O5": -0.97, "O6": -0.94, "O7": -0.95}, "mean_basin_volumes_Å3": {"Pb": 23.4, "Cr": 7.2, "Te": 16.9, "O": 15.5}}, "ground_state": {"method": "r²SCAN", "program": "our DFT code", "energy_above_hull_meV_per_atom": 0, "magnetic_order": "none"}, "notes_on_the_results": {"notes": ["The remaining notes are on the crystal's structure and ground state.", "The crystal's relaxation moved far from the starting structure."]}, "run_times": {"this_property": ["Our DFT code, r²SCAN single point with Bader charges (44 atoms, 60 k-points): 35 s on 16 vCPUs (AMD EPYC)."]}}